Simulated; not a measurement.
{"formula": "RbHf2(PO4)3", "space_group": "R-3c", "property": "phonon spectrum", "method": {"name": "harmonic phonons by finite displacements in r²SCAN", "program": "The DFT code for the forces and phonopy 4.13 for the interpolation, with our own scripts for the force constants and sums", "known_error": "In our tests of r²SCAN on insulators without moments, the highest optical frequency at Γ, without any longitudinal shift, was typically 1.3% from the measured one (91 crystals) and the entropy at 298 K 1.2% (62), with nine in ten within about 6 and 4%, but one soft polar mode was 30% too low."}, "notes": ["The force constants are from frozen waves at 4 distinct wavevectors, on a superlattice that is at least 17 Å across.", "The LO–TO splitting is from Born charges and ε∞ found by perturbation theory with r²SCAN.", "The sums over the modes are given whether or not the crystal survives to each temperature, and leave out anharmonicity and thermal expansion.", "An instability between the calculated wavevectors could be missed, as could a weak one to a uniform strain.", "The Debye temperature is that of a Debye spectrum with the same mean frequency, and can lie far from the usual one, which rests on the sound waves.", "The dispersion's lines are in the reciprocal axes of the conventional cell, and run from Γ up to the wave that doubles the primitive cell. A point with * is interpolated, which is least sure for the lowest branches, and can make a real mode imaginary. At ζ = 0 the longitudinal modes have their shift for that direction. Only the lowest and the highest modes are listed, and … stands for the rest.", "Wavevectors q are in the reciprocal axes of the conventional cell.", "The values leave out spin–orbit coupling.", "The remaining notes are on the crystal's structure and ground state.", "The gap in r²SCAN is typically 20 to 30% too narrow, by our tests."], "values": {"has_imaginary_modes": false, "highest_frequency_cm-1": 1229, "optical_frequencies_at_gamma_cm-1": [44, 44, 50, 52, 52, 81, 81, 104, 107, 107, 110, 111, 111, 123, 123, 125, 137, 140, 140, 140, 154, 154, 155, 155, 166, 166, 175, 190, 196, 196, 208, 208, 208, 216, 219, 219, 223, 228, 228, 274, 291, 291, 292, 292, 295, 300, 300, 300, 309, 309, 370, 377, 377, 395, 395, 418, 420, 420, 422, 435, 435, 439, 442, 551, 551, 552, 554, 554, 559, 559, 568, 572, 576, 576, 577, 633, 633, 633, 639, 639, 648, 1014, 1014, 1026, 1026, 1026, 1026, 1026, 1028, 1028, 1034, 1037, 1037, 1040, 1046, 1046, 1059, 1061, 1061, 1062, 1062, 1089, 1199, 1208, 1229], "frequencies_at_zone_boundary_cm-1": {"q = (1/2, 0, 1/2)": [35, 35, 45, 45, 61, 61, 80, 80, 85, 85, 88, 88, 104, 104, 121, 121, 124, 124, 131, 131, 135, 135, 146, 146, 156, 156, 160, 160, 171, 171, 189, 189, 191, 191, 203, 203, 217, 217, 221, 221, 230, 230, 283, 283, 290, 290, 303, 303, 304, 304, 328, 328, 342, 342, 382, 382, 395, 395, 410, 410, 428, 428, 437, 437, 440, 440, 550, 550, 558, 558, 560, 560, 564, 564, 572, 572, 577, 577, 634, 634, 634, 634, 648, 648, 1017, 1017, 1022, 1022, 1024, 1024, 1026, 1026, 1035, 1035, 1042, 1042, 1045, 1045, 1062, 1062, 1063, 1063, 1072, 1072, 1197, 1197, 1215, 1215], "q = (0, 1/2, 1)": [36, 40, 42, 44, 53, 61, 64, 80, 82, 85, 91, 92, 95, 99, 100, 102, 116, 119, 121, 131, 133, 138, 142, 144, 153, 159, 160, 180, 184, 188, 190, 194, 194, 203, 204, 208, 215, 215, 219, 224, 227, 232, 278, 287, 289, 290, 297, 300, 301, 302, 323, 324, 338, 342, 384, 385, 386, 391, 411, 411, 430, 433, 433, 436, 440, 441, 552, 552, 557, 558, 559, 560, 561, 566, 570, 573, 575, 576, 633, 634, 636, 639, 644, 650, 1015, 1018, 1022, 1024, 1025, 1026, 1026, 1027, 1032, 1032, 1037, 1044, 1044, 1046, 1057, 1061, 1063, 1066, 1068, 1073, 1185, 1209, 1213, 1216], "q = (0, 0, 3/2)": [37, 37, 37, 37, 64, 64, 86, 86, 86, 86, 104, 104, 104, 104, 121, 121, 125, 125, 128, 128, 128, 128, 135, 135, 158, 158, 158, 158, 174, 174, 184, 184, 202, 202, 202, 202, 220, 220, 220, 220, 232, 232, 286, 286, 291, 291, 291, 291, 306, 306, 306, 306, 383, 383, 386, 386, 386, 386, 420, 420, 428, 428, 428, 428, 440, 440, 555, 555, 555, 555, 562, 562, 566, 566, 566, 566, 574, 574, 636, 636, 636, 636, 644, 644, 1018, 1018, 1018, 1018, 1026, 1026, 1026, 1026, 1028, 1028, 1045, 1045, 1045, 1045, 1060, 1060, 1060, 1060, 1075, 1075, 1200, 1200, 1219, 1219]}, "dispersion_cm-1": {"(ζ, 0, 0)": {"ζ = 0": [0, 0, 0, 44, 45, 50, 52, 56, 81, 81, 104, 107, 107, 110, 111, 111, 123, 123, 125, 137, 140, "…", 1089, 1184, 1199, 1208, 1229], "ζ = 3/4*": [36, 36, 40, 44, 53, 65, 74, 78, 85, 89, 95, 97, 102, 109, 109, "…", 1079, 1186, 1209, 1214, 1219], "ζ = 3/2": [36, 40, 42, 43, 53, 61, 64, 80, 82, 85, 91, 92, 95, 99, 100, "…", 1073, 1185, 1209, 1213, 1216]}, "(ζ, ζ, 0)": {"ζ = 0": [0, 0, 0, 44, 45, 50, 52, 56, 81, 81, 104, 107, 107, 110, 111, 111, 123, 123, 125, 137, 140, "…", 1089, 1184, 1199, 1208, 1229], "ζ = 1/3*": [35, 38, 40, 42, 49, 59, 69, 75, 83, 87, 91, 91, 98, 101, 107, "…", 1071, 1192, 1202, 1209, 1218], "ζ = 1/2": [36, 40, 42, 43, 53, 61, 64, 80, 82, 85, 91, 92, 95, 99, 100, "…", 1073, 1185, 1209, 1213, 1216]}, "(0, 0, ζ)": {"ζ = 0": [0, 0, 0, 44, 44, 50, 52, 52, 81, 81, 104, 107, 107, 110, 111, 111, 123, 123, 126, 137, 140, 140, 140, 154, "…", 1089, 1165, 1208, 1223, 1229], "ζ = 3/4*": [35, 35, 43, 43, 53, 54, 54, 65, 88, 90, 90, 99, 99, 112, 121, 121, 125, 125, 127, 128, 128, 132, 138, "…", 1084, 1176, 1211, 1222, 1222], "ζ = 3/2": [37, 37, 37, 37, 64, 64, 86, 86, 86, 86, 104, 104, 104, 104, 121, 121, 125, 125, 128, 128, 128, 128, 135, 135, 158, 158, 158, 158, 174, 174, 184, 184, 202, 202, 202, 202, 220, 220, 220, 220, 232, 232, 286, 286, "…", 1045, 1045, 1045, 1045, 1060, 1060, 1060, 1060, 1075, 1075, 1200, 1200, 1219, 1219]}}, "density_of_states": {"bin_width_cm-1": 100, "percent_of_modes": [12, 19, 13, 10, 7, 11, 6, 0, 0, 0, 19, 1, 3]}, "mean_frequency_cm-1": 469, "mean_frequency_by_element_cm-1": {"Rb": 73, "Hf": 165, "P": 662, "O": 505}, "debye_temperature_of_the_mean_frequency_K": 900, "widest_gap_cm-1": 364, "branch_groups": [{"branches": 42, "range_cm-1": [0, 242], "kinetic_energy_percent": {"O": 53, "Hf": 25, "Rb": 14}}, {"branches": 16, "range_cm-1": [274, 395], "kinetic_energy_percent": {"O": 85}}, {"branches": 8, "range_cm-1": [409, 442], "kinetic_energy_percent": {"O": 98}}, {"branches": 12, "range_cm-1": [549, 578], "kinetic_energy_percent": {"O": 60, "P": 38}}, {"branches": 6, "range_cm-1": [632, 650], "kinetic_energy_percent": {"O": 67, "P": 31}}, {"branches": 14, "range_cm-1": [1014, 1047], "kinetic_energy_percent": {"O": 64, "P": 36}}, {"branches": 6, "range_cm-1": [1057, 1089], "kinetic_energy_percent": {"O": 94}}, {"branches": 4, "range_cm-1": [1165, 1229], "kinetic_energy_percent": {"O": 66, "P": 34}}], "zero_point_energy_meV_per_atom": 87.3, "vibrational_free_energy_meV_per_atom": {"50 K": 87, "100 K": 85, "200 K": 75, "298 K": 58, "600 K": -26, "1000 K": -188}, "vibrational_entropy_J_per_K_mol_atoms": {"50 K": 2.1, "100 K": 6.1, "200 K": 13.4, "298 K": 19.4, "600 K": 33.0, "1000 K": 44.6}, "isochoric_heat_capacity_J_per_K_mol_atoms": {"50 K": 3.7, "100 K": 7.9, "200 K": 13.4, "298 K": 16.7, "600 K": 21.6, "1000 K": 23.6}, "isochoric_specific_heat_at_298_K_J_per_g_K": 0.413, "mean_on_site_force_constant_N_per_m": {"Rb": 38, "Hf": 416, "P": 1028, "O": 356}, "rms_displacement_along_one_axis_at_298_K_Å": {"Rb": 0.181, "Hf": 0.063, "P": 0.07, "O": 0.111}, "rms_displacement_along_one_axis_at_0_K_Å": {"Rb": 0.06, "Hf": 0.028, "P": 0.039, "O": 0.062}, "rms_displacement_by_axis_at_298_K_Å": {"Rb": {"c": 0.084, "perpendicular to c": 0.214}, "Hf": {"c": 0.058, "perpendicular to c": 0.065}, "P": {"c": 0.068, "perpendicular to c": 0.071}, "O": {"c": 0.106, "perpendicular to c": 0.113}}}, "structure": {"cell": {"a": 8.658, "c": 24.414}, "sites": [["Rb", "6b", 0, 0, 0], ["Hf", "12c", 0, 0, 0.1513], ["P", "18e", 0.2847, 0, 0.25], ["O", "36f", 0.0262, 0.2011, 0.9001], ["O", "36f", 0.0562, 0.2145, 0.2008]], "relaxed_in": "r²SCAN", "starting_structure": "a calculated one from the Materials Cloud three-dimensional crystals database, as copied in the data set Massive Atomic Diversity"}, "ground_state": {"method": "r²SCAN", "program": "dft", "energy_above_hull_meV_per_atom": 0, "magnetic_order": "none"}, "notes_on_the_results": {"notes": ["The optical frequencies at Γ are without the shift of the longitudinal modes, which takes none above the highest.", "The zone's boundary is listed only where a wave doubles the cell. The softest mode there has 72% of its kinetic energy on Rb and 18% on O, and moves the atoms mostly perpendicular to c. Rb moves furthest."]}, "run_times": {"this_property": ["r²SCAN single point (36 atoms, 32 k-points): 20 s on 4 vCPUs (AMD EPYC).", "r²SCAN single point, 85 runs: from 16 s (36 atoms, 32 k-points) to 72 s (72 atoms, 16 k-points) on 16 vCPUs, summing to 44 min.", "r²SCAN DFPT permittivity and Born charges with their ground state (36 atoms, 25 k-points, further k-points of its own for the field's response): 29 s on 16 vCPUs (AMD EPYC).", "phonopy, phonon spectrum and thermal properties from given force constants (36 atoms): 25 s on 4 vCPUs (Intel Xeon).", "phonopy, phonon density of states from given force constants (36 atoms): 9 s on 4 vCPUs (Intel Xeon).", "phonopy, phonon dispersion from given force constants (36 atoms): 2 s on 4 vCPUs (Intel Xeon).", "Together these used 12 vCPU-hours."]}}